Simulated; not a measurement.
{"formula": "Ba4Sr3Ag", "space_group": "P4/mmm", "property": "magnetic ground state among collinear orders", "method": {"name": "r²SCAN", "program": "dft", "known_error": "On metals with no moment on V to Ni or in an f shell in our tests, it told rightly whether a magnet has a net moment or is an antiferromagnet in 4 of 7, gave moments to 7 of 18 that have no magnetic order, and made weak magnets' moments several times too large. Its competing phases and elements may have used any of our builds. Put on one zero, their energies agreed within 0.13 meV per atom in nine of ten, but about one magnetic run in fifty ended in another state."}, "notes": ["The moments are spins alone, and a site's is that within a sphere whose radius is about 0.4 of its atom's shortest bond.", "A label such as Ba2 counts that element's sites, in the structure's order."], "caution": "Some of these results are doubtful; see the notes after them.", "structure": {"cell": {"a": 4.179, "c": 24.889}, "sites": [["Ba", "2g", 0, 0, 0.1408], ["Ba", "2g", 0, 0, 0.4221], ["Sr", "1c", 0.5, 0.5, 0], ["Sr", "2h", 0.5, 0.5, 0.2811], ["Ag", "1d", 0.5, 0.5, 0.5]], "relaxed_in": "r²SCAN", "starting_structure": "a calculated one from the Alexandria database"}, "values": {"magnetic_order": "antiferromagnetic", "kind_of_order_is_decided_in_this_method": true, "net_moment_μB_per_formula_unit": 0.0, "site_moments_μB": {"Ba2": [0.02, -0.02], "Sr2": [0.01, -0.01]}, "list_of_orders": [{"order": "the ground state's order (spins opposed in all of the Ba2–Ba2 pairs at 3.88 Å)", "energy_meV_per_magnetic_atom": -30}, {"order": "an opposed order", "energy_meV_per_magnetic_atom": -27}, {"order": "parallel spins", "energy_meV_per_magnetic_atom": 0}]}, "ground_state": {"method": "r²SCAN", "program": "dft", "energy_above_hull_meV_per_atom": null}, "notes_on_the_results": {"notes": ["By their coarse meshes of k-points, the list's energies can be several meV off.", "Spins are opposed in all of the Ba2–Ba2 pairs at 3.88 Å and in none at 4.18 Å. Each spin is spread over several atoms or lies between them. The spin density's absolute value adds up to 3.56 μB per formula unit, and the moments within atomic spheres, without their signs, to 0.07. The state that counts as parallel spins has a net moment of 0.67 μB per formula unit, though part of that state's own spin density is opposed, so that its absolute value adds up to 3.62. DFT often gives a metal weak moments that the real one lacks, so this one's may not be real.", "This is the lowest state found from 14 collinear starts. The list's distances and energies, per magnetic atom, are from rougher runs with fewer k-points, on the structure relaxed from parallel spins. With the two compared states relaxed and with the full k-points, this state lies 42 meV per magnetic atom below parallel spins. Most of the moment lies outside the spheres of the atoms that count as magnetic, so these energies aren't couplings between those atoms' spins. The list leaves out the starts that lost their opposed spins, or that were compared only on other k-points. The atoms that count as magnetic here are half of the Ba."]}}